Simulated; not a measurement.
{"formula": "GdPtSb", "space_group": "F-43m", "property": "Mössbauer parameters", "of": {"nucleus": "155Gd"}, "method": {"name": "r²SCAN", "program": "dft", "known_error": "In our tests its isomer shifts missed 17 measured ones by 0.02 mm/s on average, of a range of 0.7."}, "notes": ["The parameters are for atoms at rest. Velocities are for the γ ray of 86.5 keV. The coupling is eQVzz, for the ground level's tabulated quadrupole moment Q of +1270 mb (Stone, IAEA, INDC(NDS)-0833, 2021).", "The isomer shift is against a source in SmPd₃, from the density at the nucleus by a straight line that is fitted to the measured shifts of 17 sites. Thirteen of those sites are in closely related silicides, and none is in an oxide. In our tests on three metals, Vzz was 0.4 to 1.6 times the measured one.", "Spin–orbit coupling is left out, which can move the gradients at and beside Gd, Pt and Sb. In our tests it moved some heavy elements' by next to nothing, and Bi's in Bi₂Se₃ by over half.", "The gradients are those of the magnetic state, whose order, uneven filling of the orbitals or slight distortion can give a site a gradient or an asymmetry that the structure's symmetry forbids.", "The remaining notes are on the crystal's structure and ground state.", "The ground state's two gaps alone don't show whether spin–orbit coupling has inverted the bands.", "With spin–orbit coupling a gap in r²SCAN is usually too narrow, unless the bands are inverted, so it needn't be nearer the real one than the gap without.", "r²SCAN can choose the wrong magnetic order, or give one to a crystal that really has none."], "caution": "The crystal's structure or ground state is in some doubt; see the notes after the results.", "structure": {"cell": {"a": 6.629}, "sites": [["Gd", "4a", 0, 0, 0], ["Pt", "4c", 0.25, 0.25, 0.25], ["Sb", "4b", 0.5, 0.5, 0.5]], "relaxed_in": "r²SCAN", "starting_structure": "a calculated one from the Materials Project"}, "values": {"sites": {"Gd": {"isomer_shift_mm_per_s": 0.4, "quadrupole_coupling_mm_per_s": -0.01, "Vzz_1e21_V_per_m2": -0.028, "asymmetry": 0, "Vzz_axis": "along ⟨111⟩ (towards a neighbouring Pt)"}}}, "ground_state": {"method": "r²SCAN", "program": "dft", "energy_above_hull_meV_per_atom": 0, "magnetic_order": "antiferromagnetic"}, "notes_on_the_results": {"notes": ["No hyperfine field is given, since in our tests at Eu and Gd its contact part was 3 to 8 times the whole measured field.", "The structure's symmetry would allow no gradient at Gd, but the magnetic order, or a distortion too slight to be shown, breaks that symmetry.", "The remaining notes are on the crystal's structure and ground state.", "Learned potentials relaxed some other structures of this formula and put them higher, and DFT didn't calculate them, so one may still be lower.", "Without spin–orbit coupling, a narrow gap in r²SCAN of a compound of Sb, Te, Hg or Tl can be too wide as well as too narrow."]}, "run_times": {"this_property": ["r²SCAN single point with electric field gradients (6 atoms, 256 k-points, spin-polarised): 25 s on 4 vCPUs (AMD EPYC)."]}}